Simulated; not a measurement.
{"formula": "Cu3Ag2Ga8", "space_group": "P2/m", "property": "orbital make-up of the electronic states", "method": {"name": "r²SCAN, with Löwdin's projections of the states", "program": "our DFT code", "known_error": "In our tests on 61 crystals, our DFT code and VASP agreed within 0.05 eV on a centre and 1 point on a share nine times in ten, but another choice of orbitals often changes a share by 10 to 60% of itself, and typically moves a centre by 0.1 eV, or by 0.3 for an early metal's d and 0.7 for a metal's p."}, "notes": ["Our DFT code projects the states on free atoms' orbitals, made orthogonal by Löwdin's method, and our own script averages over energy, so counts and shares are approximate.", "A shell's centre is the mean energy of the middle 80% of its filled states, over all its element's atoms, and its marks are the means around their 10% and 90% points. Its count includes its share of the bonds, so a formally empty shell has one too.", "Energies are from the Fermi level, and states are counted down to −12 eV, or −17 for Ga 4s and Ga 4p. A shell may have gaps between its marks, so its centre is a mean and needn't be a level. Weight in a distant band can pull a mark far out, and the centre too.", "Densities of states are of both spins, and are converged to about 5%, except beside narrow peaks and in dips. Those at the Fermi level are averaged over about 0.1 eV, so beside a steep edge they take in its tail.", "The rest of the states lies in shells that aren't named, such as most elements' outer s, or in no orbital, as between the atoms. Most metals' empty p shells aren't projected on, so their neighbours' counts and shares take in part of that weight."], "values": {"filled_shells": {"Cu 3d": {"electrons_per_atom": 9.7, "centre_eV": -3.76, "lower_mark_eV": -4.9, "upper_mark_eV": -2.7}, "Ag 4d": {"electrons_per_atom": 9.7, "centre_eV": -5.56, "lower_mark_eV": -6.6, "upper_mark_eV": -4.4}, "Ga 4s": {"electrons_per_atom": 1.2, "centre_eV": -6.38, "lower_mark_eV": -10.0, "upper_mark_eV": -1.3}, "Ga 4p": {"electrons_per_atom": 2.2, "centre_eV": -3.92, "lower_mark_eV": -8.6, "upper_mark_eV": -0.7}}, "states_at_the_fermi_level_per_eV_per_atom": 0.3, "mean_states_per_eV_per_atom_in_ranges_from_the_fermi_level": {"−1.5 to 0 eV": 0.33, "−0.3 to 0 eV": 0.31, "0 to 0.3 eV": 0.27, "0 to 1.5 eV": 0.3}, "shares_at_the_fermi_level_percent": {"Ga 4p": 62, "Ga 4s": 19, "Cu 3d": 8, "Ag 4d": 4, "the rest": 8}, "states_at_the_fermi_level_per_eV_per_atom_of_its_element": {"Cu 3d": 0.1, "Ag 4d": 0.072, "Ga 4s": 0.091, "Ga 4p": 0.3}}, "structure": {"cell": {"a": 7.779, "b": 3.875, "c": 7.964, "beta": 116.58}, "sites": [["Cu", "1a", 0, 0, 0], ["Cu", "2n", 0.0414, 0.5, 0.7956], ["Ag", "2m", 0.471, 0, 0.6868], ["Ga", "2m", 0.1938, 0, 0.3467], ["Ga", "2m", 0.2925, 0, 0.9055], ["Ga", "2n", 0.1928, 0.5, 0.5802], ["Ga", "2n", 0.2661, 0.5, 0.1421]], "relaxed_in": "r²SCAN", "starting_structure": "a calculated one from the Alexandria database"}, "ground_state": {"method": "r²SCAN", "program": "our DFT code", "energy_above_hull_meV_per_atom": 84, "magnetic_order": "none"}, "notes_on_the_results": {"notes": ["Within 1.5 eV of the Fermi level the density of states, per eV and atom and averaged over about 0.1 eV, is highest (0.38) at the lower end of that range. Within 1.5 eV of the Fermi level it is lowest (0.26) at +0.15 eV."]}, "run_times": {"this_property": ["Our DFT code, r²SCAN single point with density of states (13 atoms, 225 k-points, 1,530-point k-mesh for the density of states): 72 s on 16 vCPUs (AMD EPYC)."]}}